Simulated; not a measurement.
{"formula": "LaRh2Sn4", "space_group": "Pnma", "property": "surface energy and work function", "of": {"face": "(1 0 0)", "terminations": ["Sn, with RhSn at 0.65 Å beneath it as cut", "La, with Sn at 0.75 Å beneath it as cut"]}, "method": {"name": "r²SCAN on a slab", "program": "dft", "known_error": "In our r²SCAN tests, work functions were 0.2 eV too low on average and up to 0.7 (37 faces of 16 crystals), and five elements' mean surface energies within 21% of measurement; compounds' are untested."}, "notes": ["The surface stress is rough: in our test on one face of a metal, it went from 0.8 to 1.9 N/m with the mesh and the thickness.", "The cut breaks 12.2 La–Sn (3.22 to 3.71 Å), 9.2 Sn–Sn (3.25 to 3.36 Å), 6.1 La–Rh (3.53 Å) and 6.1 Rh–Sn (2.71 to 2.78 Å) bonds per nm², for the two new faces together.", "The slab's two sides differ, so its energy and stress are their means, and any pair of numbers is in the order of the terminations.", "The slab is bare and stoichiometric. A learned potential (PET-OMat) chose its cut and starting positions, from which r²SCAN relaxed it, with its middle held. A reconstruction may have been missed, and no other thickness was tried.", "The values leave out spin–orbit coupling."], "structure": {"cell": {"a": 18.62, "b": 4.544, "c": 7.204}, "sites": [["La", "4c", 0.1413, 0.25, 0.0002], ["Rh", "4c", 0.2122, 0.25, 0.5149], ["Rh", "4c", 0.4663, 0.25, 0.7525], ["Sn", "4c", 0.0673, 0.25, 0.478], ["Sn", "4c", 0.3039, 0.25, 0.2199], ["Sn", "4c", 0.3183, 0.25, 0.804], ["Sn", "4c", 0.4691, 0.25, 0.3648]], "relaxed_in": "r²SCAN", "starting_structure": "a calculated one from the Materials Project", "slab": {"atoms": 28, "thickness_A": 18.6, "surface_cell": {"a": 4.54, "b": 7.2, "gamma": 90.0}}}, "values": {"mean_surface_energy_J_per_m2": 0.89, "work_function_eV": [4.52, 2.77], "mean_tensile_surface_stress_averaged_over_directions_N_per_m": 0.8, "outer_atoms_move_out_from_slab_middle_A": [{"Sn": -0.21}, {"La": -0.2}]}, "ground_state": {"method": "r²SCAN", "program": "dft", "energy_above_hull_meV_per_atom": 0, "magnetic_order": "none"}, "notes_on_the_results": {"notes": ["Another cut of this face gives 0.98 J/m², as the mean of its two sides."]}, "run_times": {"this_property": ["The learned potential PET-OMat, first guess at the structure, which DFT may not use (28 atoms): 13 s on 4 vCPUs (Intel Xeon).", "The learned potential PET-OMat, screening and relaxations of candidate slabs, 3 runs (at most 112 atoms): from 1.8 min (1 face) to 4.9 min (13 faces) on 16 vCPUs, summing to 8.9 min.", "r²SCAN relaxation in a fixed cell, 5 runs (cell with vacuum): from 78 s to 2.4 min (both of those: 56 atoms, 16 k-points, 6 steps) on 16 vCPUs (AMD EPYC), summing to 9.0 min.", "r²SCAN single point, 9 runs: from 37 s (28 atoms, 324 k-points) to 3.5 min (56 atoms, 48 k-points, cell with vacuum) on 16 vCPUs, summing to 16 min.", "Together these used 9.1 vCPU-hours.", "These runs were for 5 cuts of its faces together."]}}